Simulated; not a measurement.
{"formula": "Sr5Nb4O15", "space_group": "P-3c1", "property": "surface energy and band edges", "of": {"face": "(0 0 0 1)", "termination": "Sr, with 3 O at 0.59 Å beneath it as cut"}, "method": {"name": "r²SCAN on a slab, with HSE06 for the band edges that are marked so", "program": "dft", "known_error": "In our tests on ten faces, ionisation energies were on average 0.4 eV off in HSE06 and 0.8 in r²SCAN, and up to 1.1 and 1.7 too low (MgO), and seven faces' affinities 0.3 and 0.4 eV off on average, and up to 0.9 and 1.2; the surface energy is untested."}, "notes": ["Those differ slightly, which adds to the error of any difference between the runs, and can by itself fail a check.", "The cut breaks 21.5 Sr–O (2.58 Å) bonds per nm², for the two new faces together.", "The slab is bare and stoichiometric. A learned potential (PET-OMat) chose its cut and starting positions, from which r²SCAN relaxed it, with its middle held. A reconstruction may have been missed.", "The remaining notes are on the crystal's structure and ground state.", "In a wide-gap oxide of Ti, V, Nb, Ta, Mo or W, the gap in r²SCAN is typically 0 to 15% below the measured edge of absorption, by our tests."], "structure": {"cell": {"a": 5.671, "c": 22.955}, "sites": [["Sr", "2a", 0, 0, 0.25], ["Sr", "4d", "1/3", "2/3", 0.0297], ["Sr", "4d", "1/3", "2/3", 0.3584], ["Nb", "4c", 0, 0, 0.0906], ["Nb", "4d", "1/3", "2/3", 0.1972], ["O", "6f", 0.4571, 0, 0.25], ["O", "12g", 0.1025, 0.3322, 0.4444], ["O", "12g", 0.12, 0.3321, 0.6539]], "relaxed_in": "r²SCAN", "starting_structure": "a measured one from the Crystallography Open Database", "slab": {"atoms": 96, "thickness_A": 45.9, "surface_cell": {"a": 5.67, "b": 5.67, "gamma": 120.0}}}, "values": {"surface_energy_J_per_m2": 0.78, "ionisation_energy_eV": 5.58, "electron_affinity_eV": 2.17, "ionisation_energy_hse06_eV": 6.37, "electron_affinity_hse06_eV": 1.98, "gap_at_face_eV": 3.42, "tensile_surface_stress_averaged_over_directions_N_per_m": -0.9, "outer_atoms_move_out_from_slab_middle_A": {"Sr": -0.39}}, "ground_state": {"method": "r²SCAN", "program": "dft", "energy_above_hull_meV_per_atom": 0, "magnetic_order": "none"}, "run_times": {"this_property": ["The learned potential PET-OMat, first guess at the structure, which DFT may not use (48 atoms): 8 s on 4 vCPUs (AMD EPYC).", "The learned potential PET-OMat, screening and relaxations of candidate slabs, 6 runs: from 9 s (at most 128 atoms) to 27 min (at most 200 atoms, 12 faces) on 16 vCPUs (AMD EPYC), summing to 40 min.", "r²SCAN relaxation in a fixed cell, 6 runs (cell with vacuum): from 20 s (48 atoms, 9 k-points, 6 steps) to 6.8 min (240 atoms, 3 k-points, 8 steps) on 16 vCPUs (AMD EPYC), summing to 15 min.", "r²SCAN single point, 9 runs (cell with vacuum): from 13 s (48 atoms, 16 k-points) to 3.9 min (240 atoms, 4 k-points) on 16 vCPUs, summing to 14 min.", "r²SCAN single point, 4 runs (48 atoms): from 18 s (9 k-points, cell with vacuum) to 36 s (20 k-points) on 4 vCPUs (AMD EPYC), summing to 1.8 min.", "r²SCAN single point with band energies, 3 runs (cell with vacuum): from 56 s (96 atoms, 16 k-points, bands at 14 k-points) to 12 min (240 atoms, 4 k-points, bands at 14 k-points) on 16 vCPUs (AMD EPYC), summing to 19 min.", "r²SCAN single point with band energies (48 atoms, 16 k-points, bands at 1 k-point): 15 s on 4 vCPUs (AMD EPYC).", "HSE06 single point (48 atoms, 16 k-points): 44 s on 16 vCPUs (AMD EPYC).", "HSE06 single point (48 atoms, 9 k-points, cell with vacuum): 3.6 min on 16 vCPUs (AMD EPYC).", "HSE06 single point, 2 runs (144 atoms, 3 k-points, cell with vacuum): 56 min to 1.9 h each on 32 vCPUs.", "Together these used 114 vCPU-hours.", "These runs were for 3 cuts of its faces together."]}}